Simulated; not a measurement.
{"formula": "TlCaMnBr5", "space_group": "C2/c", "property": "refractive index and optical absorption", "method": {"name": "r²SCAN+U+rVV10 by independent particles, moved to HSE06's gap, without excitons, local fields, phonons or spin–orbit coupling", "program": "dft", "known_error": "We have no test on magnets, and in our tests on 54 other crystals with direct gaps over 1.2 eV, it missed the refractive index measured below the gap by 3% on average."}, "notes": ["In a magnet one shift for all transitions is crude, and those within an ion's own shell, which colour many such crystals, are missing. If p, d or f levels of Tl form a band edge, spin–orbit coupling mixes them, which can brighten a weak or forbidden transition, though not one that parity forbids, and can shrink the spread between polarisations.", "Spin–orbit coupling, which is left out, narrows the band gap by an estimated 0.34 eV, and may move the onsets by as much.", "The onsets share the error of HSE06's gap. In our tests on 44 magnetic insulators of 3d metals, HSE06 missed the measured gap, mostly an edge of absorption, by 0.7 eV on average, and was usually too wide.", "Coordinates of k are in the reciprocal axes of the conventional cell.", "The remaining notes are on the crystal's structure and ground state.", "In our tests on five chlorides and bromides, the gap in r²SCAN with a U was up to 1.5 eV too narrow.", "With spin–orbit coupling a gap in r²SCAN+U+rVV10 is usually too narrow, so it needn't be nearer the real one than the gap without.", "r²SCAN+U+rVV10 can choose the wrong magnetic order, or give one to a crystal that really has none."], "caution": "The crystal's structure or ground state is in some doubt; see the notes after the results.", "structure": {"cell": {"a": 9.25, "b": 12.476, "c": 10.085, "beta": 111.96}, "sites": [["Tl", "4e", 0, 0.3495, 0.25], ["Ca", "4a", 0, 0, 0], ["Mn", "4e", 0, 0.68, 0.25], ["Br", "4e", 0, 0.0936, 0.25], ["Br", "8f", 0.1282, 0.2079, 0.6187], ["Br", "8f", 0.1804, 0.4324, 0.9531]], "relaxed_in": "r²SCAN+U+rVV10 (U = 1.7 eV on Mn)", "starting_structure": "a calculated one from the Alexandria database"}, "values": {"refractive_index_at_long_wavelengths": 1.86, "electronic_permittivity": 3.45, "refractive_index_at_589_nm": 1.91, "refractive_index_at_589_nm_by_polarisation": {"at 21° from c": 1.88, "at 43° from a": 1.92, "along b": 1.92}, "birefringence_at_long_wavelengths": 0.04, "birefringence_at_589_nm": 0.046, "abbe_number": 26, "onset_of_direct_absorption_at_1_per_μm_eV": 4.95, "onset_above_band_gap_eV": 0.05, "onset_of_direct_absorption_at_10_per_μm_eV": 5.21, "direct_absorption_at_589_nm_per_μm": 0, "efficiency_of_an_ideal_solar_cell_0.5_μm_thick_by_direct_absorption_percent": 0.0}, "ground_state": {"method": "r²SCAN+U+rVV10", "program": "dft", "energy_above_hull_meV_per_atom": 64, "magnetic_order": "antiferromagnetic", "kind_of_order_is_decided_in_this_method": false}, "notes_on_the_results": {"notes": ["Every transition is moved up by 0.62 eV, which makes the least direct gap 4.90 eV, as in HSE06. That is also its band gap, to within 0.02 eV.", "The transition across r²SCAN+U+rVV10's least direct gap, at a point near k = (0.28, 0, −0.31), is weak: its Kane energy 2|p|²/m is 0.30 eV, as a mean over polarisations. The first transition at that point whose mean Kane energy is 1 eV or more lies 0.68 eV higher.", "Some polarisation reaches 1 per μm at 4.91 eV, and at 5.09 eV all of them do, a spread of 0.18 eV. The first polarisation lies perpendicular to the bc plane and the last nearly perpendicular to the ab plane, 78° apart.", "Up to 12 eV, the mean ε₂, smoothed by 0.1 eV, has peaks of 5.4 at 6.4 eV and 3.7 at 9.1 eV.", "The remaining notes are on the crystal's structure and ground state.", "The magnetic order is undecided, since the lowest states are too close to rank with confidence.", "The gap depends on the order: in r²SCAN+U+rVV10 and on the same k-points, another state, with a net moment of 5.0 μB per formula unit, has a gap that is 0.08 eV narrower."]}, "run_times": {"this_property": ["HSE06 single point with band energies (16 atoms, 12 k-points, bands at 7 k-points, spin-polarised): 1.8 min on 16 vCPUs (Intel Xeon).", "r²SCAN+U+rVV10 single point with independent-particle optics (16 atoms, 84 k-points, 186 bands, k·p interpolation between the k-points, spin-polarised): 5.1 min on 16 vCPUs (Intel Xeon).", "r²SCAN+U+rVV10 single point with independent-particle optics (16 atoms, 84 k-points, 1 k-point for the optics, 64 empty bands, spin-polarised): 3.0 min on 16 vCPUs (Intel Xeon).", "Together these used 2.6 vCPU-hours."]}}